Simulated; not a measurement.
{"what": "The passage of one Pd atom through monolayer 1T-PtS₂ with one S vacancy in the upper face.", "series": ["Metals through monolayer 1T-PtS₂ with one S vacancy in the upper face (the metal changes)", "Pd through openings in monolayer 1T-PtS₂ (the opening changes)", "Pd through sheets with one chalcogen vacancy in the upper face (the sheet changes)"], "method": "Plane-wave PAW DFT in our DFT code, with a smooth cutoff about 570 eV, Gaussian smearing of 0.01 eV, a dipole correction and a search for lower electronic states at each minimum and top. Structures, and every value that names no other method, are from r²SCAN+rVV10 on Γ alone, at its own lattice constant. The values of HSE06+rVV10, rev-vdW-DF2, RPBE are single points at those structures, and not their own minima or saddles. HSE06's rVV10 has our DFT code's own fitted damping. RPBE has no dispersion. Each value under energies includes the change that r²SCAN+rVV10 gave on a Γ-centred 3×3 k-mesh. The periodic cell is neutral, with one guest, and the sheet free-standing, with no substrate, metal film or field. Energies are static, with no zero-point or thermal terms, and with collinear spin and no spin–orbit coupling.", "search": "The learned potential PET-MAD-S 1.6 proposed the structures: it dropped the atom on up to ten spots of each face (or of one, where they're alike) and put it at 16 random places in the sheet, all within 2.6 Å of the defect's middle, and relaxed 9 ways through, of which 3 had their minima relaxed in DFT. The minima and tops given here were then relaxed in r²SCAN+rVV10, with every atom free and the cell fixed, the tops by a climbing elastic band. The atom was also dropped into the widest channel in r²SCAN+rVV10 itself. The path is the lowest over all those hops, which may be joined through copies by symmetry. Hops that looked far lower than the highest weren't climbed. No path was tried on which the atom stays behind in place of one of the sheet's, so a lower route may exist.", "lab_check": "The barriers are unchecked, as we found no measured one for a metal's passage through a known opening. Against related measurements, mostly on supported sheets or bulk crystals, r²SCAN+rVV10 missed two of our marks. Taking a top under the free atom's energy plus 0.3 eV as passable, it gave 4 of 5 reported outcomes (3 of them inferred with DFT's help), but not the only one that was blocked, Au at bilayer silica. For K on graphene it gave a binding 46% (0.46 eV) stronger, and a height just over 7% lower, than those on graphite, against marks of 25% and 7%. It met our marks on 6 bond lengths in graphene's holes (1.2% off on average; 4 are EXAFS fits of N-doped carbon powders) and on adatoms' sites and magnetism (5 of 6 right, but not Co's site).", "known_errors": "The search can miss a lower path or minimum. A second one, with other random starts and twice the effort, moved 5 of 58 random cases' barriers by over 0.1 eV: one down by 0.4 eV (53%), and four up by 8 to 14%. Another learned potential led DFT to a barrier over 0.1 eV lower in 2 of 27 (by 4 to 5%), and to such a deeper minimum in 1 of 28 (by 7% of its binding). Cells about twice as large moved 10 barriers by 0.05 eV on average (1.5% of their mean, but 45% of the smallest), and their binding energies by up to 7%, though the cases that depend most on the k-mesh weren't among them. In 4 cases VASP, on the same structures, differed by up to 0.02 eV in the barrier (at most 8%) and up to 0.13 eV in the binding energy (29% of that one).", "definitions": "A minimum counts if the guest has pulled none of the sheet's atoms from its place and lies within 3.4 Å of the defect's axis, or else only where no other was found. A landing is the lowest such one that an atom dropped from that side relaxed into, which can lie within the sheet, or at which the proposed paths stopped at over 1.8 Å from the middle on that side, if the way from there has the same top. A barrier is the path's top over that landing, so it leaves out the energy to get away again afterwards. The binding energy is the free atom's and the empty sheet's, less that of the deepest minimum that counts, which needn't lie on the path. A height is over the sheet's middle plane, as that lies about the atom. The solid metal is fcc Pd.", "empty_sheet": {"cell": "Pt16S31", "unstrained_lattice_constant_A": 3.524, "faces_are_alike": false, "widest_straight_channel_radius_to_the_nuclei_A": 1.98, "cell_moment_muB": {"r²SCAN+rVV10": 0.0, "HSE06+rVV10": 0.0, "rev-vdW-DF2": 0.0, "RPBE": 0.0}, "highest_filled_and_lowest_empty_level_from_the_upper_vacuum_eV": {"r²SCAN+rVV10": [-6.29, -5.02], "HSE06+rVV10": [-6.51, -4.86]}, "about": "This is the lowest form that was found from starts near the plain cut. One whose atoms have hopped to other sites could be lower.", "largest_move_as_the_opening_relaxed_A": 0.09}, "free_atom_moment_muB": {"r²SCAN+rVV10": 0.0, "HSE06+rVV10": 0.0, "rev-vdW-DF2": 0.0, "RPBE": 0.0}, "energies": {"barrier_from_above_eV": {"r²SCAN+rVV10": 3.77, "HSE06+rVV10": 3.96, "rev-vdW-DF2": 3.54, "RPBE": 3.57}, "barrier_from_below_eV": {"r²SCAN+rVV10": 2.08, "HSE06+rVV10": 2.22, "rev-vdW-DF2": 2.05, "RPBE": 2.26}, "binding_energy_eV": {"r²SCAN+rVV10": 4.76, "HSE06+rVV10": 4.26, "rev-vdW-DF2": 4.21, "RPBE": 3.22}, "top_over_the_free_atom_eV": {"r²SCAN+rVV10": -0.99, "HSE06+rVV10": -0.3, "rev-vdW-DF2": -0.67, "RPBE": 0.34}, "deepest_minimum_over_the_solid_metal_eV": {"r²SCAN+rVV10": -0.32}, "top_over_the_solid_metal_eV": {"r²SCAN+rVV10": 3.45}, "deepest_minimum_over_an_adatom_on_the_perfect_sheet_eV": {"r²SCAN+rVV10": -2.05, "HSE06+rVV10": -2.14, "rev-vdW-DF2": -1.76, "RPBE": -1.52}, "top_over_an_adatom_on_the_perfect_sheet_eV": {"r²SCAN+rVV10": 1.72, "HSE06+rVV10": 1.83, "rev-vdW-DF2": 1.77, "RPBE": 2.04}}, "agreement": {"barrier_from_above": "The 4 functionals span 0.42 eV (11% of r²SCAN+rVV10's value), and agree on the sign.", "binding_energy": "The 4 functionals span 1.54 eV (32% of r²SCAN+rVV10's value), and agree on the sign.", "top_over_the_free_atom": "The 4 functionals span 1.33 eV (134% of r²SCAN+rVV10's value), and differ in sign."}, "rates": {"about": "log₁₀ of the passages a second of an atom at the upper landing, by Arrhenius's law with an assumed, and not calculated, attempt frequency of 10¹³ per second. It leaves out getting away on the far side, and the atom's leaving by easier ways.", "at_100_C": {"r²SCAN+rVV10": -37.9, "HSE06+rVV10": -40.5, "rev-vdW-DF2": -34.8, "RPBE": -35.2, "spread_in_decades": 5.7}, "at_400_C": {"r²SCAN+rVV10": -15.2, "HSE06+rVV10": -16.6, "rev-vdW-DF2": -13.5, "RPBE": -13.7, "spread_in_decades": 3.1}}, "landing_from_above": {"height_A": 1.5, "nearest_neighbours_A": {"Pt": [2.55, 2.55, 2.55]}, "guest_hirshfeld_moment_muB": 0.0, "guest_bader_charge_e": 0.14, "largest_move_of_a_sheet_atom_A": 0.06, "cell_moment_muB": {"r²SCAN+rVV10": 0.0, "HSE06+rVV10": 0.0, "rev-vdW-DF2": 0.0, "RPBE": 0.0}, "highest_filled_and_lowest_empty_level_from_the_upper_vacuum_eV": {"r²SCAN+rVV10": [-6.42, -4.49], "HSE06+rVV10": [-6.74, -4.31]}}, "landing_from_below": {"height_A": -2.4, "nearest_neighbours_A": {"S": [2.19, 2.57, 2.58], "Pt": [2.63]}, "guest_hirshfeld_moment_muB": 0.0, "guest_bader_charge_e": 0.3, "sheet_bonds_opened": ["Pt–S from 2.40 to 3.15 Å"], "largest_move_of_a_sheet_atom_A": 0.55, "cell_moment_muB": {"r²SCAN+rVV10": 0.0, "HSE06+rVV10": 0.0, "rev-vdW-DF2": 0.0, "RPBE": 0.0}, "highest_filled_and_lowest_empty_level_from_the_upper_vacuum_eV": {"r²SCAN+rVV10": [-6.12, -5.37], "HSE06+rVV10": [-6.32, -5.32]}}, "top_of_the_path": {"height_A": 1.18, "nearest_neighbours_A": {"Pt": [2.54, 2.54, 2.63]}, "guest_hirshfeld_moment_muB": 0.0, "guest_bader_charge_e": 0.19, "sheet_bonds_opened": ["Pt–S from 2.34 to 3.74 Å"], "largest_move_of_a_sheet_atom_A": 1.32, "cell_moment_muB": {"r²SCAN+rVV10": 0.0, "HSE06+rVV10": 0.0, "rev-vdW-DF2": 0.0, "RPBE": 0.0}, "highest_filled_and_lowest_empty_level_from_the_upper_vacuum_eV": {"r²SCAN+rVV10": [-5.92, -5.34], "HSE06+rVV10": [-6.27, -5.21]}, "energy_of_bending_the_sheet_alone_eV": 3.29}, "path": {"about": "From above to below, in r²SCAN+rVV10, without the finer mesh. Energies count from the landing from above, and the images' include the smearing's entropy.", "steps": [{"minimum_eV": 0.0, "height_A": 1.5, "nearest_neighbours_A": {"Pt": [2.55, 2.55, 2.55]}}, {"hop": "climbed", "top_eV": 3.78, "images_height_A": [1.5, 1.48, 1.18, 0.88, 0.37, -0.44, -1.27], "images_eV": [0.0, 1.18, 3.78, 3.32, 3.2, 2.94, 2.62], "images_cell_moment_muB": [0, 0, 0, 0, 0, 0, 0]}, {"minimum_eV": 2.62, "height_A": -1.27, "nearest_neighbours_A": {"S": [2.22, 2.23, 2.43], "Pt": [2.74]}}, {"hop": "climbed", "top_eV": 3.15, "images_height_A": [-1.27, -0.46, -0.93, -2.05, -2.24, -2.4], "images_eV": [2.62, 2.93, 3.15, 2.84, 2.81, 1.72], "images_cell_moment_muB": [0, 0, 0, 0, 0, 0]}, {"minimum_eV": 1.72, "height_A": -2.4, "nearest_neighbours_A": {"S": [2.19, 2.57, 2.58], "Pt": [2.63]}}], "crosses_this_far_from_the_axis_A": 0.7, "higher_paths_tops_eV": [4.43]}, "structures": {"about": "Cartesian positions in Å, from r²SCAN+rVV10, of the guest and of 24 of the sheet's atoms about its way.", "cell": [[14.094, 0.0, 0.0], [-7.047, 12.206, 0.0], [0.0, 0.0, 16.0]], "empty": ["Pt -1.71 0.99 -0.07", "S -1.75 -1.01 -1.29", "Pt -3.51 4.05 0.02", "S -1.72 3.00 1.23", "S -3.53 2.04 -1.23", "Pt 0.00 -1.98 -0.07", "S 1.73 -2.99 1.23", "S 0.00 -4.08 -1.23", "Pt 1.71 0.99 -0.07", "S 3.46 -0.01 1.23", "S 1.75 -1.01 -1.29", "Pt 0.00 4.06 -0.02", "S 1.72 3.00 1.23", "S 0.00 2.02 -1.29", "S -1.77 5.08 -1.25", "Pt 3.51 -2.03 -0.02", "Pt 5.26 1.01 0.03", "Pt 3.51 4.05 0.02", "S 3.53 2.04 -1.23", "S 1.77 5.08 -1.25", "Pt -5.26 1.01 0.02", "S -3.46 -0.01 1.23", "Pt -3.51 -2.03 -0.02", "S -1.73 -2.99 1.23"], "landing_from_above": ["Pd 0.00 0.00 1.47", "Pt -1.76 1.02 -0.06", "S -1.75 -1.01 -1.27", "Pt -3.52 4.06 0.02", "S -1.74 3.02 1.24", "S -3.57 2.06 -1.27", "Pt 0.00 -2.04 -0.06", "S 1.74 -3.02 1.24", "S 0.00 -4.12 -1.27", "Pt 1.76 1.02 -0.06", "S 3.48 0.00 1.24", "S 1.75 -1.01 -1.26", "Pt 0.00 4.06 -0.01", "S 1.74 3.02 1.24", "S 0.00 2.02 -1.26", "S -1.77 5.08 -1.24", "Pt 3.52 -2.03 -0.01", "Pt 5.28 1.02 0.02", "Pt 3.52 4.06 0.02", "S 3.57 2.06 -1.26", "S 1.77 5.08 -1.24", "Pt -5.28 1.02 0.02", "S -3.48 0.00 1.24", "Pt -3.52 -2.03 -0.01", "S -1.74 -3.02 1.24"], "landing_from_below": ["Pd -2.18 1.25 -2.41", "Pt -1.61 0.93 0.14", "S -1.71 -0.98 -1.22", "Pt -3.53 4.06 -0.05", "S -1.77 3.01 1.21", "S -3.92 2.26 -1.55", "Pt 0.03 -2.02 -0.03", "S 1.77 -3.01 1.28", "S 0.01 -4.08 -1.21", "Pt 1.76 0.98 -0.03", "S 3.49 -0.03 1.29", "S 1.78 -1.03 -1.24", "Pt -0.01 4.05 -0.02", "S 1.73 3.00 1.25", "S -0.01 1.97 -1.22", "S -1.76 5.07 -1.28", "Pt 3.54 -2.04 0.02", "Pt 5.27 1.01 0.04", "Pt 3.51 4.05 0.03", "S 3.54 2.03 -1.21", "S 1.77 5.07 -1.25", "Pt -5.28 1.03 -0.05", "S -3.49 0.03 1.21", "Pt -3.51 -2.02 -0.02", "S -1.73 -3.00 1.25"], "top_of_the_path": ["Pd 0.02 0.05 1.28", "Pt -1.78 1.04 -0.23", "S -1.72 -1.06 -1.33", "Pt -3.55 4.06 -0.12", "S -1.77 3.02 1.08", "S -3.60 2.05 -1.39", "Pt -0.02 -2.12 -0.03", "S 1.71 -3.12 1.28", "S -0.03 -4.13 -1.30", "Pt 2.34 1.26 1.05", "S 3.90 -0.28 1.61", "S 1.67 -0.73 -0.65", "Pt -0.06 4.09 -0.17", "S 1.60 3.34 1.33", "S -0.22 2.17 -1.52", "S -1.83 5.09 -1.42", "Pt 3.52 -2.06 0.12", "Pt 5.36 0.98 0.14", "Pt 3.50 4.11 0.06", "S 3.43 1.94 -0.85", "S 1.79 5.08 -1.31", "Pt -5.26 1.00 -0.06", "S -3.45 -0.01 1.14", "Pt -3.51 -2.05 -0.09", "S -1.81 -3.10 1.19"]}, "run_times": ["relaxation with r²SCAN+rVV10 in our DFT code (3 atoms): 8 s on 8 vCPUs (AMD EPYC).", "starting structures, relaxed by the learned potential PET-MAD-S 1.6 (47 atoms): 30 s on 4 vCPUs (AMD EPYC).", "r²SCAN+rVV10 relaxations in our DFT code, with searches for lower electronic states, 21 runs (47 to 48 atoms): 68 to 197 s each on 16 vCPUs (AMD EPYC, Intel Xeon).", "a search for resting places and paths, by the learned potential PET-MAD-S 1.6 (48 atoms): 559 s on 8 vCPUs (AMD EPYC).", "r²SCAN+rVV10 climbing elastic band in our DFT code, with a search for lower electronic states at its top, 4 runs (48 atoms): 383 to 1,126 s each on 16 vCPUs (AMD EPYC).", "single points in our DFT code, with searches for lower electronic states, by r²SCAN+rVV10, rev-vdW-DF2, RPBE, 5 runs (1 to 48 atoms): 215 to 648 s each on 16 vCPUs (AMD EPYC).", "HSE06+rVV10 single point in our DFT code, started from r²SCAN+rVV10's, with searches for lower electronic states, 5 runs (1 to 48 atoms): 24 to 45 s each on one H200.", "single points in our DFT code, with searches for lower electronic states, by r²SCAN+rVV10 (47 atoms): 120 s on 16 vCPUs (AMD EPYC).", "r²SCAN+rVV10 relaxation of the solid metal in our DFT code (1 atoms): 14 s on 8 vCPUs (AMD EPYC)."]}